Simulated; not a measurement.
{"formula": "NpCoC2", "space_group": "Amm2", "property": "plasma frequency and Fermi velocity", "method": {"name": "r²SCAN", "program": "The DFT code and BoltzTraP2 26.3.1", "known_error": "In our tests on 28 metals, its plasma frequencies missed the measured ones by 13% in the median and were mostly too high, most of all in the magnets Fe and FeSn, at 1.7 and 2.6 times the measured."}, "notes": ["BoltzTraP2 interpolated the bands from 858 irreducible k-points. The sums over the Fermi surface are at 300 K, without spin–orbit coupling. The plasma frequency is Drude's, unscreened. All electrons are taken to have one mean free path λ, which isn't calculated. Correlations that make electrons heavier are left out.", "In reality an actinide's 5f bands are much changed by spin–orbit coupling and by correlation, which are left out, so these figures are only a rough guide wherever those bands reach the Fermi level.", "These are the figures of the magnetic order that is given, and can change much with that order.", "The remaining notes are on the crystal's structure and ground state.", "A partly filled 5f shell has several states in r²SCAN, and a calculation can end in one that is up to 0.1 eV per atom above the lowest, with another gap and another ranking of the magnetic orders. In our tests, r²SCAN's volumes for metals with moments on uranium, plutonium or americium ran from 6% too small to 15% too large.", "The ground state's moments on neptunium are the spins alone, without the orbital moments that spin–orbit coupling brings. The real moments on neptunium, and their order, may be quite different, and in many such metals they vanish.", "DFT can miss strong correlation in the 5f bands of neptunium, so the real states at the Fermi level may be quite different.", "r²SCAN can give a metal moments that are too large, or that the real one lacks, and can choose the wrong order."], "caution": "The crystal's structure or ground state is in some doubt; see the notes after the results.", "structure": {"cell": {"a": 3.666, "b": 4.434, "c": 6.099}, "sites": [["Np", "2a", 0, 0, 0], ["Co", "2b", 0.5, 0, 0.3963], ["C", "4e", 0.5, 0.1571, 0.6973]], "relaxed_in": "r²SCAN", "starting_structure": "a calculated one, made by putting other elements into a structure from the Materials Project or the Crystallography Open Database and relaxing it with the learned potential PET-OMat"}, "values": {"plasma_frequency_eV": 1.29, "rms_fermi_velocity_1e5_m_per_s": 1.42, "resistivity_times_mean_free_path_1e-16_ohm_m2": 48.8, "lowest_plasma_frequency_eV": 0.83, "highest_plasma_frequency_eV": 1.62, "resistivity_times_mean_free_path_along_best_axis_1e-16_ohm_m2": 36.4, "resistivity_times_mean_free_path_along_worst_axis_1e-16_ohm_m2": 94.2}, "ground_state": {"method": "r²SCAN", "program": "dft", "energy_above_hull_meV_per_atom": 0, "magnetic_order": "antiferromagnetic", "kind_of_order_is_decided_in_this_method": false}, "notes_on_the_results": {"notes": ["The plasma frequency is 1.62 eV along a, 1.30 along b and 0.83 along c, with a root mean square of 1.29. On their own k-mesh, these sums have 0.39 states per eV and atom at the Fermi level.", "The resistivity times λ is 36.4 × 10⁻¹⁶ Ω m² along a, 42.7 along b and 94.2 along c, with a harmonic mean of 48.8.", "The remaining notes are on the crystal's structure and ground state.", "Learned potentials relaxed some other structures of this formula and put them higher, and DFT didn't calculate them, so one may still be lower.", "The magnetic order is undecided, since the lowest states are too close to rank with confidence.", "Spin–orbit coupling takes the ground state's density of states at the Fermi level from 0.40 to 0.51 per eV per atom."]}, "run_times": {"this_property": ["r²SCAN single point with band energies, 5 runs (8 atoms, 2,268 k-points, spin-polarised): from 2.5 min (bands at 140 k-points) to 4.4 min (bands at 320 k-points) on 16 vCPUs (Intel Xeon), summing to 18 min.", "BoltzTraP2, band interpolation and Boltzmann transport, 3 runs (8 atoms): from 6 s (14 bands, 350 irreducible k-points) to 7 s (12 bands, 858 irreducible k-points) on 4 vCPUs (AMD EPYC), summing to 20 s.", "Together these used 4.7 vCPU-hours."]}}